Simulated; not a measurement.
{"formula": "Sr10CuRu4O20", "space_group": "I4/m", "property": "refractive index and optical absorption", "method": {"name": "r²SCAN by independent particles, moved to HSE06's gap, without excitons, local fields, phonons or spin–orbit coupling", "program": "dft", "known_error": "We have no test on magnets, and in our tests on 54 other crystals with direct gaps over 1.2 eV, it missed the refractive index measured below the gap by 3% on average."}, "notes": ["The onsets share the error of HSE06's gap. In our tests on 44 magnetic insulators of 3d metals, HSE06 missed the measured gap, mostly an edge of absorption, by 0.7 eV on average, and was usually too wide.", "Coordinates of k are in the reciprocal axes of the conventional cell.", "The remaining notes are on the crystal's structure and ground state.", "r²SCAN can choose the wrong magnetic order, or give one to a crystal that really has none."], "caution": "Some of these results are doubtful; see the notes after them.", "structure": {"cell": {"a": 8.726, "c": 12.615}, "sites": [["Sr", "4e", 0, 0, 0.3523], ["Sr", "16i", 0.0975, 0.2933, 0.1451], ["Cu", "2a", 0, 0, 0], ["Ru", "8h", 0.1998, 0.5993, 0], ["O", "4c", 0, 0.5, 0], ["O", "4e", 0, 0, 0.16], ["O", "8h", 0.1024, 0.7899, 0], ["O", "8h", 0.3005, 0.3987, 0], ["O", "16i", 0.0998, 0.297, 0.3387]], "relaxed_in": "r²SCAN", "starting_structure": "a calculated one from the Materials Project"}, "values": {"refractive_index_at_long_wavelengths": 2.81, "electronic_permittivity": 7.91, "refractive_index_at_589_nm": 2.31, "refractive_index_at_589_nm_by_polarisation": {"across c": 2.35, "along c": 2.43}, "birefringence_at_long_wavelengths": 0.746, "birefringence_at_589_nm": 0.097, "abbe_number": null, "onset_of_direct_absorption_at_1_per_μm_eV": 1.08, "onset_above_band_gap_eV": 0.11, "onset_of_direct_absorption_at_10_per_μm_eV": 1.13, "direct_absorption_at_589_nm_per_μm": 19, "efficiency_of_an_ideal_solar_cell_0.5_μm_thick_by_direct_absorption_percent": 24.4}, "ground_state": {"method": "r²SCAN", "program": "dft", "energy_above_hull_meV_per_atom": 0, "magnetic_order": "ferrimagnetic", "kind_of_order_is_decided_in_this_method": false}, "notes_on_the_results": {"notes": ["Every transition is moved up by 0.55 eV, which makes the least direct gap 0.97 eV, as in HSE06. That is also its band gap. The calculated cell is nearly 5 copies of a smaller one, whose bands it folds together, so the least direct gap here may be an indirect gap of that smaller cell.", "The transition across r²SCAN's least direct gap, at a point near k = (0.17, 0.39, 0.02) in this cell's folded zone, is forbidden or nearly so: its Kane energy 2|p|²/m is under 0.01 eV. The first transition at that point whose mean Kane energy is 1 eV or more lies 1.87 eV higher.", "Some polarisation reaches 1 per μm at 1.06 eV, and at 1.22 eV all of them do, a spread of 0.15 eV. By axis, it is first reached at 1.07 eV across c and 1.22 eV along c.", "Up to 8 eV, the mean ε₂, smoothed by 0.1 eV, has 5 peaks, of which the lowest in energy and the most prominent are 12 at 1.2 eV, 4.8 at 2.0 eV, 6.1 at 3.3 eV and 5.4 at 7.3 eV.", "Light of 589 nm lies above the direct gap, so the index there is the real part of a complex one, which we haven't tested and which can change fast with the wavelength. The mean index doesn't rise from 656 nm to 486, where it is 3.07 and 2.30, so it has no Abbe number.", "Sunlight (AM1.5G) offers 49.8 mA/cm² above the band gap of 0.97 eV, of which a film 500 nm thick on a mirror, with no reflection at its front, absorbs 39.1. With only the radiative loss of a perfect absorber with that gap, a film's efficiency would be 24.4%. That is as uncertain as the absorption near the edge.", "The shift exceeds the gap that it corrects, so the strength of the absorption near the edge is uncertain. Where that absorption is strong, the index is uncertain too, even at long wavelengths. In a magnet one shift for all transitions is crude, and those within an ion's own shell, which colour many such crystals, are missing. Its magnetic order, with its orbitals, has less symmetry than the given structure, and so adds to any difference between polarisations. Domains, or warmth, would average that part out.", "The order of its spins splits polarisations that the given structure makes alike, so the spread of the onsets is unsure, and the birefringence may owe something to that order.", "HSE06 can hold up moments and open a false gap in a compound of a 4d or 5d metal that is really a metal, as many ruthenates and molybdates are.", "The remaining notes are on the crystal's structure and ground state.", "The magnetic order is undecided, since the runs disagree on how the lowest states rank.", "In its magnetic order, a distortion strains the crystal by up to 0.3% and shifts atoms by up to 0.02 Å, which is averaged out in the structure that is given.", "Without a U, the gap in r²SCAN of a compound with moments on an open d shell can be several times too narrow.", "The ground state leaves out spin–orbit coupling, which is strong on Ru, and can change or remove the moments, and with them the order and any gap."]}, "run_times": {"this_property": ["HSE06 single point with band energies, 2 runs (35 atoms, 16 k-points, bands at 6 k-points, spin-polarised): 2.3 to 5.2 min each on 16 vCPUs (Intel Xeon).", "PBEsol+U single point, 6 runs (35 atoms, 8 k-points, spin-polarised): 17 to 32 s each on 4 vCPUs (Intel Xeon), summing to 2.8 min.", "PBEsol+U search for the lowest filling of the orbitals (35 atoms, 8 k-points, spin-polarised, light settings): 3.3 min on 4 vCPUs (Intel Xeon).", "r²SCAN single point with independent-particle optics (35 atoms, 72 k-points, 36-point k-mesh for the optics, 326 bands, k·p interpolation between the k-points, spin-polarised): 2.5 min on 16 vCPUs (Intel Xeon).", "r²SCAN single point with independent-particle optics (35 atoms, 72 k-points, 1 k-point for the optics, 110 empty bands, spin-polarised): 2.8 min on 16 vCPUs (Intel Xeon).", "Together these used 3.8 vCPU-hours."]}}